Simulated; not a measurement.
{"formula": "La2Hf2O7", "space_group": "Fd-3m", "property": "the optical frequencies, with the atoms that move in each", "method": {"name": "lattice dynamics at Γ, starting from the crystal as relaxed in PBE+D3", "program": "our DFT code", "run_in": "PBE+D3", "as_run": ["Our DFT code calculated the vibrations at Γ by perturbation theory in PBE+D3, for the relaxed crystal."], "in_general": "The harmonic frequencies at the zone centre of the primitive cell are calculated in the ground state's own method and magnetic order, for a metal or an insulator. They leave out the longitudinal shift, anharmonicity and the rest of the zone, so they can't show that a crystal is stable. Against 15 or more crystals' measurements, r²SCAN's and HSE06's highest frequency was typically 2 or 3% off, more if soft. Our DFT code gives the force constants, or VASP the forces on displaced atoms, from which our own scripts take them. The scripts impose the crystal's symmetry and the acoustic sum rule, and find the modes."}, "notes": ["Our DFT code calculated the vibrations at Γ by perturbation theory in PBE+D3, for the relaxed crystal."], "structure": {"origin_choice": 2, "cell": {"a": 10.773}, "sites": [["La", "16c", 0, 0, 0], ["Hf", "16d", 0.5, 0.5, 0.5], ["O", "8a", 0.125, 0.125, 0.125], ["O", "48f", 0.419, 0.125, 0.125]], "relaxed_in": "PBE+D3", "starting_structure": "a calculated one from the Materials Project"}, "values": {"lowest_optical_vibration_at_Γ_in_cm⁻¹": 50, "highest_vibration_at_Γ_without_the_longitudinal_shift_in_cm⁻¹": 742}, "notes_on_the_results": {"notes": ["Optical vibrations at Γ in cm⁻¹, each with the element that has the largest share of its kinetic energy: 50 (×3, 98% La), 83 (×3, 49% Hf), 86 (×2, 61% La), 100 (×3, 95% Hf), 124 (×2, 47% O), 131 (×3, 84% La), 162 (×3, 59% Hf), 200 (95% Hf), 225 (×3, 98% O), 237 (×3, 100% O), 257 (84% La), 271 (×3, 98% O), 282 (×3, 54% O), 294 (×3, 100% O), 307 (×2, 100% O), 310 (×2, 48% O), 348 (86% O), 350 (×3, 92% O), 381 (×3, 100% O), 479 (100% O), 487 (×3, 96% O), 503 (×3, 100% O), 556 (×3, 99% O), 571 (×3, 100% O), 742 (×3, 100% O). In a polar crystal these are the transverse frequencies.", "Each element's frequency in cm⁻¹, if one of its atoms moved in every primitive cell, all in step, with the other atoms held, as a root mean square over sites and directions: La 142, Hf 169 and O 419. The root mean square of all the frequencies at Γ, with the three acoustic ones as zero, is 347 cm⁻¹."]}, "run_times": {"this_calculation": ["Our DFT code, PBE+D3 DFPT Γ-point phonons with their ground state (22 atoms, 3×3×3 k-mesh): 1.8 min on 16 vCPUs (Intel Xeon)."]}}